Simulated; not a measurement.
{"kind": "a ferroelectric domain wall's energy and its barrier to moving", "material": "GaN", "phase": "wurtzite (P6₃mc), whose non-polar parent has flat hexagonal layers. That phase is assumed, and needn't be the stable one, nor switch in practice", "condition": "a bulk crystal strained across its polar axis, by −4% in both directions, with c relaxed, as in a film", "wall": "180° wall on (21-30), an IDB* with a kink every 2½ cells, whose step moves those kinks", "method": "Plane-wave PAW DFT at 0 K, with no applied field and no zero-point energy, in our DFT code, whose builds are named with the runs below. The main method is r²SCAN+rVV10, on whose forces the structures were relaxed. The periodic cell has 108 sites and two walls, and is 27 Å long. Its first two vectors are the single domain's, and its third was free, under that domain's own stress, so that the energies are enthalpies. The two domains were joined at a plane and relaxed, from 3 starts. The learned potential PET-MAD then relaxed 15 shaken or shifted copies of one wall, and found no other low form that passed our tests. The step is a climbing elastic band of 7 images, on which one wall moves by 1.00 Å to its next like place, everywhere at once. PET-MAD relaxed 4 starting paths, and DFT 2 of them, with steps that the potential proposed. All that was done again in r²SCAN and PBEsol, each from its own relaxed crystal. The values in LDA and HSE06 are single points on the main method's structures, stretched to each one's own lattice, which tend to agree better than separate relaxations would. Our DFT code's energies are on a 4×3×1 k-mesh through Γ, where the relaxations had it shifted, at a cutoff of 540 eV (510 in HSE06). Its search for lower electronic states was on for each of those points, which were closed shells, without spin. A real wall moves far more easily, by small nuclei and with the help of heat.", "numerical_checks": "In a few early wurtzites and PbTiO₃, VASP's wall energies and barriers on the same structures lay within 3% of these. In 19 walls a search three times as wide changed no energy by over 0.1%, and lowered no barrier by over 3.4 mJ/m² (7%). In short cells of 17 wurtzites and PbTiO₃ the RPA's wall energies lay 3 to 14% over r²SCAN's, and its barriers within 9%. In AgI, CuI and CuBr its energies were 25 to 290% higher, and its barriers up to 41%. In nine fluorites its energies lay within 3%, but for the Pbca wall's, which were about 10 mJ/m² (35 to 71%) lower, and its barriers were up to 54% higher. In longer cells GaN's values moved by under 1%, and the energy and barrier of PbTiO₃'s 90° wall by 1.5 and 11%.", "series": ["The 180° wall on (21-30), an IDB* with a kink every 2½ cells, whose step moves those kinks, in bulk GaN that is strained across its polar axis, changing the biaxial strain"], "lab_check": "No measured barrier or binding energy was found, nor any directly measured wall energy, so those are unchecked. The main method met five of six marks on walls' structure and gap, which were set beforehand. At GaN's (10-10) wall one domain's Ga layers lie 7.5 pm along c from the other's N layers, against a measured 8 ± 1 (7% less), and the wall expands by 4.7 pm, against 0 ± 4, which is the miss (1.7% of the planes' spacing; Labat et al., doi:10.1021/acsnano.5b03857). That plane is lower than (11-20), as is seen. The gap there is unchanged within 0.4%, where luminescence suggests a fall of 0.55% (arXiv:1607.04036). That met its mark only barely, so small changes of a gap shouldn't be trusted. In GaN with 31% Sc, the steps between facing columns are 2% larger for the metals, and 15% smaller for N, than those imaged in a film that its authors modelled at that share (arXiv:2312.08645).", "wall_energy_mJ_per_m2": {"r²SCAN+rVV10": 488.9, "r²SCAN": 458.4, "PBEsol": 456.2, "LDA": 498.6, "HSE06": 442.7}, "barrier_to_one_step_mJ_per_m2": {"r²SCAN+rVV10": 297.4, "r²SCAN": 292.5, "PBEsol": 285.7, "LDA": 305.4, "HSE06": 293.9}, "agreement": "The methods agree on the sign of the wall's energy, and span 11% of the largest value. The methods agree on the sign of the barrier, and span 6% of the largest value.", "frame": "The wall lies in the xy plane, with the domain A above it and B below, and a step moves it upwards, so that B grows. From the non-polar parent, A's cations are shifted against its anions towards +x, and B's towards −x, and at a 90° wall both towards +z as well. A row is a line of atoms along x.", "in_r²SCAN+rVV10": {"single_domain": {"lattice_Å": {"a": 3.05, "c": 5.277}, "tensile_stress_GPa": {"a": -20.9, "c": 0.0}, "change_of_polarisation_as_the_wall_passes_by_Berry_phases_µC_per_cm2": 304.4}, "expansion_across_the_wall_pm": 5, "offset_of_A's_cation_lattice_from_B's_along_x_and_y_pm": [78, -1], "rows_across_the_wall": {"columns": "element, height above the wall (Å), shift along x (Å) from the middle of its three anions in the basal plane and the two along c", "rows": ["Ga -6.3 -0.708", "Ga -5.7 -0.709", "Ga -5.3 -0.709", "Ga -4.7 -0.706", "Ga -4.3 -0.713", "Ga -3.7 -0.710", "Ga -3.3 -0.714", "Ga -2.7 -0.715", "Ga -2.3 -0.718", "Ga -1.7 -0.716", "Ga -1.3 -0.562", "Ga -0.7 -0.562", "Ga -0.3 -0.565", "Ga 0.3 0.565", "Ga 0.7 0.562", "Ga 1.3 0.562", "Ga 1.7 0.716", "Ga 2.3 0.718", "Ga 2.7 0.715", "Ga 3.3 0.714", "Ga 3.7 0.711", "Ga 4.3 0.713", "Ga 4.7 0.706", "Ga 5.3 0.709", "Ga 5.7 0.709", "Ga 6.3 0.708", "Ga 6.7 0.709"]}, "bonds_and_charges": {"about": "An ion's neighbours are the counter-ions within 1.27 times the mean of its three shortest bonds.", "in_a_domain": {"Ga": {"ions_by_number_of_neighbours": {"4": 2}, "shortest_mean_longest_bond_Å": [1.898, 1.906, 1.93], "least_and_most_Bader_charge": [1.68, 1.68]}, "N": {"least_and_most_Bader_charge": [-1.68, -1.68]}}, "within_2.9_Å_of_the_wall": {"Ga": {"ions_by_number_of_neighbours": {"4": 12}, "shortest_mean_longest_bond_Å": [1.856, 1.896, 1.958], "least_and_most_Bader_charge": [1.68, 1.7]}, "N": {"least_and_most_Bader_charge": [-1.7, -1.68]}}, "the_same_at_the_top_of_the_step": {"Ga": {"ions_by_number_of_neighbours": {"3": 1, "4": 10}, "shortest_mean_longest_bond_Å": [1.832, 1.892, 2.029], "least_and_most_Bader_charge": [1.66, 1.71]}, "N": {"least_and_most_Bader_charge": [-1.73, -1.68]}}}, "step": {"wall's_area_in_the_cell_Å2": 42.6, "images'_energies_meV": [0, 391, 790, 692, 791, 581, 219, 18, 0], "share_of_the_step's_dipole_by_formal_charges": [0.0, 0.15, 0.34, 0.48, 0.66, 0.8, 0.9, 0.98, 1.0], "furthest_move": "Ga, by 0.74 Å", "order": "The cell's 2 moving rows go one after another.", "field_that_would_tilt_every_image_below_the_start_to_first_order_MV_per_cm": 33.0}}, "in_r²SCAN": {"lattice_Å": {"a": 3.056, "c": 5.285}, "tensile_stress_GPa": {"a": -20.7, "c": 0.0}, "change_of_polarisation_as_the_wall_passes_by_Berry_phases_µC_per_cm2": 302.3}, "in_PBEsol": {"lattice_Å": {"a": 3.055, "c": 5.288}, "tensile_stress_GPa": {"a": -19.7, "c": 0.0}, "change_of_polarisation_as_the_wall_passes_by_Berry_phases_µC_per_cm2": 303.2}, "band_edges": {"about": "On the k-mesh, with the potentials lined up in the middles of the domains.", "r²SCAN+rVV10": {"gap_of_a_single_domain_eV": 2.426, "gap_of_the_cell_with_walls_eV": 2.527, "shifts_of_its_valence_and_conduction_edges_eV": [-0.02, 0.08]}, "HSE06": {"gap_of_a_single_domain_eV": 3.328, "gap_of_the_cell_with_walls_eV": 3.435, "shifts_of_its_valence_and_conduction_edges_eV": [-0.03, 0.08]}}, "structure_in_r²SCAN+rVV10": {"about": "The atoms within 5.5 Å of the plane where the domains were joined, in Å.", "cell": [[5.277, 0.0, 0.0], [0.0, 8.069, 0.0], [0.0, 2.868, 27.052]], "atoms": ["Ga 2.169 4.615 -5.350", "N 0.239 4.613 -5.350", "Ga -0.467 0.001 -4.677", "N 2.878 0.002 -4.677", "Ga 2.167 1.732 -4.355", "N 0.239 1.732 -4.353", "Ga -0.469 5.190 -3.687", "N 2.878 5.187 -3.685", "Ga 2.167 6.913 -3.352", "N 0.239 6.915 -3.347", "Ga -0.471 2.308 -2.685", "N 2.887 2.316 -2.692", "Ga 2.165 4.033 -2.352", "N 0.248 4.028 -2.359", "Ga -0.472 7.500 -1.675", "N 2.893 7.493 -1.684", "Ga 2.190 1.140 -1.406", "N 0.232 1.141 -1.401", "Ga -0.448 4.647 -0.723", "N 2.878 4.634 -0.724", "Ga 2.190 6.325 -0.386", "N 0.241 6.338 -0.384", "Ga 0.288 1.744 0.388", "N 2.237 1.731 0.387", "Ga 2.926 3.422 0.723", "N -0.400 3.435 0.724", "Ga 0.288 6.928 1.409", "N 2.246 6.927 1.403", "Ga 2.950 0.569 1.677", "N -0.415 0.575 1.687", "Ga 0.313 4.036 2.353", "N 2.230 4.041 2.359", "Ga 2.949 5.760 2.688", "N -0.409 5.752 2.696", "Ga 0.311 1.156 3.354", "N 2.239 1.153 3.350", "Ga 2.948 2.879 3.687", "N -0.400 2.882 3.685", "Ga 0.311 6.336 4.359", "N 2.239 6.336 4.356", "Ga 2.945 8.067 4.680", "N -0.400 8.066 4.679", "Ga 0.309 3.455 5.349", "N 2.239 3.457 5.349"]}, "run_times": ["r²SCAN+rVV10 relaxation of the unit cell in our DFT code, with starts or steps proposed by the learned potential PET-MAD, and its Berry phases, 2 runs (4 atoms): 25 to 28 s each on 8 vCPUs (AMD EPYC).", "r²SCAN+rVV10 relaxations and elastic bands of a clean wall in our DFT code, with starts or steps proposed by the learned potential PET-MAD (108 atoms): 1,941 s on 8 vCPUs (AMD EPYC).", "r²SCAN+rVV10 single points in our DFT code, with a search for lower electronic states (108 atoms): 155 s on 8 vCPUs (AMD EPYC).", "LDA relaxation of the unit cell in our DFT code, with starts or steps proposed by the learned potential PET-MAD, and its Berry phases, 2 runs (4 atoms): 28 to 38 s each on 8 vCPUs (AMD EPYC).", "LDA single points in our DFT code, with a search for lower electronic states (108 atoms): 113 s on 8 vCPUs (AMD EPYC).", "HSE06 relaxation of the unit cell in our DFT code, with starts or steps proposed by the learned potential PET-MAD, 2 runs (4 atoms): 28 to 42 s each on 8 vCPUs (AMD EPYC).", "HSE06 single points in our DFT code, with a search for lower electronic states (108 atoms): 46 s on one H200.", "r²SCAN relaxation of the unit cell in our DFT code, with starts or steps proposed by the learned potential PET-MAD, and its Berry phases, 2 runs (4 atoms): 24 to 25 s each on 8 vCPUs (AMD EPYC).", "r²SCAN relaxations and elastic bands of a clean wall in our DFT code, with starts or steps proposed by the learned potential PET-MAD (108 atoms): 2,192 s on 8 vCPUs (AMD EPYC).", "r²SCAN single points in our DFT code, with a search for lower electronic states (108 atoms): 134 s on 8 vCPUs (AMD EPYC).", "PBEsol relaxation of the unit cell in our DFT code, with starts or steps proposed by the learned potential PET-MAD, and its Berry phases, 2 runs (4 atoms): 22 to 32 s each on 8 vCPUs (AMD EPYC).", "PBEsol relaxations and elastic bands of a clean wall in our DFT code, with starts or steps proposed by the learned potential PET-MAD (108 atoms): 1,791 s on 8 vCPUs (AMD EPYC).", "PBEsol single points in our DFT code, with a search for lower electronic states (108 atoms): 110 s on 8 vCPUs (AMD EPYC)."]}